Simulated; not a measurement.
{"formula": "Sr2PtSbO6", "space_group": "C2/m", "property": "band gap", "method": {"name": "HSE06, without phonons or spin–orbit coupling", "program": "dft", "known_error": "In our one test on a magnet of a 4d or 5d metal HSE06's gap was about 2 eV wider than the measured one, and in 44 magnetic insulators of 3d metals it missed by 0.7 eV on average."}, "notes": ["Whether the gap is direct is judged in the zone of the magnetic cell, which is twice as large as the crystal's primitive cell and folds its bands.", "Spin–orbit coupling, which is left out, may change this gap.", "The remaining notes are on the crystal's structure and ground state.", "The magnetic orders were compared without spin–orbit coupling, which is strong on Pt, and can change which is lowest.", "r²SCAN can choose the wrong magnetic order, or give one to a crystal that really has none."], "caution": "Some of these results are doubtful; see the notes after them.", "structure": {"cell": {"a": 11.077, "b": 5.426, "c": 4.98, "beta": 109.61}, "sites": [["Sr", "4i", 0.2324, 0, 0.7151], ["Pt", "2a", 0, 0, 0], ["Sb", "2d", 0, 0.5, 0.5], ["O", "4i", 0.3261, 0, 0.2334], ["O", "8j", 0.073, 0.2468, 0.2952]], "relaxed_in": "r²SCAN", "starting_structure": "a calculated one from the Alexandria database"}, "values": {"band_gap_eV": 1.78, "gap_type": "indirect", "least_direct_gap_eV": 1.93, "band_gap_with_spin_orbit_eV": null, "sizes_of_the_largest_moments_within_atomic_spheres_μB": {"Pt": 0.46}}, "ground_state": {"method": "r²SCAN", "program": "dft", "energy_above_hull_meV_per_atom": 64, "band_gap_eV": 0.57, "band_gap_with_spin_orbit_eV": 0.4, "magnetic_order": "antiferromagnetic"}, "notes_on_the_results": {"notes": ["HSE06 can hold up moments and open a false gap in a compound of a 4d or 5d metal that is really a metal, as many ruthenates and molybdates are.", "HSE06 with spin–orbit coupling isn't set up here for magnets. The change that the coupling makes in r²SCAN would leave a gap of 1.61 eV, but what it does to this partly filled shell there needn't hold in HSE06."]}, "run_times": {"this_property": ["HSE06 single point with band energies (20 atoms, 36 k-points, bands at 8 k-points, spin-polarised): 82 s on 16 vCPUs (AMD EPYC)."]}}